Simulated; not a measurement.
{"series": "Capture at the (+3/+2) level of N_i in wurtzite GaN, alone and with a neighbouring defect", "what_changes": "the neighbour", "about": "These values are gathered from the members' own records, and the series may have further members that aren't given here. A pair of members is compared in the methods that have both. The methods disagree on it if two put it in opposite orders, each by more than any stated margin, and it's otherwise too close to tell if one is within that margin. Signs are counted likewise. A percentage is null where the mean size is within the margin. Agreement between methods doesn't show that they're right.", "quantities": [{"quantity": "the level above the valence band, in eV", "methods_and_checks": ["DFT, in supercells of 120 to 224 sites, with the screened hybrid HSE06, r²SCAN with 1/ε∞ of exact exchange (DD-r²SCAN), the middle-range hybrid HISS and plain r²SCAN. Each has its own band edges and its own curves, along the line between the two charges' minima. A small v is a vacancy. HSE06's levels passed their lab check, missing 55 measured ones, mostly in Si, Ge and GaN, by 0.13 eV on average (10% of the gap), while HISS's and r²SCAN's failed it. HSE06's differences within a host missed by 0.14 eV, nearly their own mean size, its only three in oxides were about 0.4 eV too shallow, and no gate oxide or silicon nitride was checked."], "members": [{"member": "B_Ga–N_i", "note": "It's outside the gap in r²SCAN.", "HSE06": 0.25, "DD-r²SCAN": 0.39, "HISS": 0.47, "r²SCAN": -0.2}, {"member": "Al_Ga–N_i", "note": "Its own record has further notes. It's outside the gap in r²SCAN.", "HSE06": 0.14, "DD-r²SCAN": 0.26, "HISS": 0.34, "r²SCAN": -0.32}, {"member": "P_N–N_i", "note": "+2 is never the stable charge if another defect of the same atoms counts at +3. Its own record has further notes. In P_N–N_i(+3), P has left its site. In P_N–N_i(+2), P has left its site.", "HSE06": 1.91, "DD-r²SCAN": 2.01, "HISS": 2.26, "r²SCAN": 1.16}], "agreement": {"margin": 0.03, "all methods": {"on_each_member's_sign": {"agree": 1, "disagree": 2}, "on_each_pair's_order": {"agree": 3, "disagree": 0}}, "DD-r²SCAN against HSE06": {"on_each_member's_sign": {"agree": 3, "disagree": 0}, "on_each_pair's_order": {"agree": 3, "disagree": 0}, "mean_difference": 0.12, "mean_absolute_difference_as_percent_of_the_mean_size": 15.7, "mean_absolute_difference_in_changes_between_members_as_percent_of_their_mean_size": 2.3}, "HISS against HSE06": {"on_each_member's_sign": {"agree": 3, "disagree": 0}, "on_each_pair's_order": {"agree": 3, "disagree": 0}, "mean_difference": 0.257, "mean_absolute_difference_as_percent_of_the_mean_size": 33.5, "mean_absolute_difference_in_changes_between_members_as_percent_of_their_mean_size": 8.5}, "r²SCAN against HSE06": {"on_each_member's_sign": {"agree": 1, "disagree": 2}, "on_each_pair's_order": {"agree": 3, "disagree": 0}, "mean_difference": -0.553, "mean_absolute_difference_as_percent_of_the_mean_size": 72.2, "mean_absolute_difference_in_changes_between_members_as_percent_of_their_mean_size": 16.9}}}, {"quantity": "the mean of the two charges' relaxation energies, in eV", "methods_and_checks": ["DFT, in supercells of 120 to 224 sites, with the screened hybrid HSE06, r²SCAN with 1/ε∞ of exact exchange (DD-r²SCAN), the middle-range hybrid HISS and plain r²SCAN. Each has its own band edges and its own curves, along the line between the two charges' minima. A small v is a vacancy. These missed their lab check: 20 in HSE06, mostly in GaN, were too large by 0.17 eV on average (53% of their mean), as an offset and not a factor, though changes within a host were good to 28%."], "members": [{"member": "B_Ga–N_i", "HSE06": 0.78, "DD-r²SCAN": 0.81, "HISS": 0.93, "r²SCAN": 0.62}, {"member": "Al_Ga–N_i", "note": "Its own record has further notes.", "HSE06": 1.16, "DD-r²SCAN": 1.16, "HISS": 1.36, "r²SCAN": 0.88}, {"member": "P_N–N_i", "note": "+2 is never the stable charge if another defect of the same atoms counts at +3. Its own record has further notes. In P_N–N_i(+3), P has left its site. In P_N–N_i(+2), P has left its site. HSE06's, DD-r²SCAN's, HISS's and r²SCAN's rest on an extended curve."}]}, {"quantity": "the classical barrier to capturing an electron, in eV, where the level is in the gap and the curves give one under 2.5", "methods_and_checks": ["DFT, in supercells of 120 to 224 sites, with the screened hybrid HSE06, r²SCAN with 1/ε∞ of exact exchange (DD-r²SCAN), the middle-range hybrid HISS and plain r²SCAN. Each has its own band edges and its own curves, along the line between the two charges' minima. A small v is a vacancy. These missed their lab check: half of 16 in HSE06 were 0.12 to 2.3 eV where the measured activation energy is under 0.09, so a high one doesn't show that the real capture is slow."], "members": [{"member": "B_Ga–N_i", "note": "DD-r²SCAN's and HISS's rest on an extended curve."}, {"member": "Al_Ga–N_i", "note": "Its own record has further notes. HSE06's is 0.9 to 1.5, by where the extension begins."}, {"member": "P_N–N_i", "note": "+2 is never the stable charge if another defect of the same atoms counts at +3. Its own record has further notes. In P_N–N_i(+3), P has left its site. In P_N–N_i(+2), P has left its site. HSE06's, HISS's and r²SCAN's rest on an extended curve."}]}, {"quantity": "the classical barrier to capturing a hole, in eV, where the level is in the gap and the curves give one under 2.5", "methods_and_checks": ["DFT, in supercells of 120 to 224 sites, with the screened hybrid HSE06, r²SCAN with 1/ε∞ of exact exchange (DD-r²SCAN), the middle-range hybrid HISS and plain r²SCAN. Each has its own band edges and its own curves, along the line between the two charges' minima. A small v is a vacancy. These missed their lab check: half of 16 in HSE06 were 0.12 to 2.3 eV where the measured activation energy is under 0.09, so a high one doesn't show that the real capture is slow."], "members": [{"member": "B_Ga–N_i", "HSE06": 0.09, "DD-r²SCAN": 0.05, "HISS": 0.06}, {"member": "Al_Ga–N_i", "note": "Its own record has further notes."}, {"member": "P_N–N_i", "note": "+2 is never the stable charge if another defect of the same atoms counts at +3. Its own record has further notes. In P_N–N_i(+3), P has left its site. In P_N–N_i(+2), P has left its site.", "HSE06": 0.02, "DD-r²SCAN": 0.09, "HISS": 0.09, "r²SCAN": 0.07}]}]}